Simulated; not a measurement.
{"formula": "Ba3Ni6V2O8(AsO4)4", "space_group": "P1", "property": "band gap", "method": {"name": "HSE06, without phonons or spin–orbit coupling", "program": "dft", "known_error": "In our tests on 44 magnetic insulators of 3d metals, HSE06 missed the measured gap, mostly an edge of absorption, by 0.7 eV on average, and was usually too wide."}, "notes": ["Whether the gap is direct is left open, since the calculated cell is nearly 3 copies of a smaller one, whose bands it folds together.", "Excitations within a partly filled d shell can absorb light far below this gap.", "The remaining notes are on the crystal's structure and ground state.", "r²SCAN+U can choose the wrong magnetic order, or give one to a crystal that really has none."], "structure": {"cell": {"a": 4.981, "b": 8.28, "c": 13.18, "alpha": 76.86, "beta": 79.1, "gamma": 72.5}, "sites": [["Ba", "1a", 0, 0, 0], ["Ba", "1a", 0.335, 0.0028, 0.3338], ["Ba", "1a", 0.6677, 0.0025, 0.6681], ["Ni", "1a", 0.1126, 0.5033, 0.2781], ["Ni", "1a", 0.2296, 0.4915, 0.0569], ["Ni", "1a", 0.4452, 0.5051, 0.6119], ["Ni", "1a", 0.5628, 0.4894, 0.3912], ["Ni", "1a", 0.7736, 0.5074, 0.9441], ["Ni", "1a", 0.8911, 0.4927, 0.724], ["V", "1a", 0.1015, 0.2769, 0.526], ["V", "1a", 0.7688, 0.2771, 0.1917], ["As", "1a", 0.2344, 0.7227, 0.809], ["As", "1a", 0.4316, 0.2784, 0.859], ["As", "1a", 0.5711, 0.7199, 0.1436], ["As", "1a", 0.9051, 0.7201, 0.4762], ["O", "1a", 0.0355, 0.6525, 0.5945], ["O", "1a", 0.0703, 0.3435, 0.1874], ["O", "1a", 0.1398, 0.9367, 0.7846], ["O", "1a", 0.16, 0.6515, 0.3768], ["O", "1a", 0.1763, 0.3463, 0.9585], ["O", "1a", 0.1967, 0.0629, 0.5496], ["O", "1a", 0.2762, 0.6521, 0.1475], ["O", "1a", 0.2995, 0.3454, 0.7411], ["O", "1a", 0.3646, 0.6559, 0.9273], ["O", "1a", 0.4022, 0.3436, 0.5227], ["O", "1a", 0.4755, 0.934, 0.1208], ["O", "1a", 0.4895, 0.6548, 0.7094], ["O", "1a", 0.5115, 0.3432, 0.2938], ["O", "1a", 0.5272, 0.0645, 0.883], ["O", "1a", 0.61, 0.6522, 0.4806], ["O", "1a", 0.6371, 0.3447, 0.0717], ["O", "1a", 0.7032, 0.6508, 0.2615], ["O", "1a", 0.727, 0.3462, 0.8543], ["O", "1a", 0.8102, 0.9344, 0.452], ["O", "1a", 0.8251, 0.653, 0.0433], ["O", "1a", 0.8434, 0.3438, 0.6277], ["O", "1a", 0.8635, 0.0631, 0.2153], ["O", "1a", 0.9388, 0.6552, 0.8135], ["O", "1a", 0.9704, 0.3432, 0.4059]], "relaxed_in": "r²SCAN+U (U = 2.4 eV on Ni and 1 eV on V)", "starting_structure": "a calculated one from the Materials Project"}, "values": {"band_gap_eV": 4.55, "gap_type": null, "least_direct_gap_eV": null, "sizes_of_the_largest_moments_within_atomic_spheres_μB": {"Ni": 1.72}}, "ground_state": {"method": "r²SCAN+U", "program": "dft", "energy_above_hull_meV_per_atom": 0, "band_gap_eV": 3.45, "magnetic_order": "ferrimagnetic"}, "notes_on_the_results": {"notes": ["The remaining notes are on the crystal's structure and ground state.", "Its opposed Ni moments are equal, as in an antiferromagnet, and it counts as ferrimagnetic only because no symmetry relates their sites."]}, "run_times": {"this_property": ["HSE06 single point with band energies (39 atoms, 16 k-points, bands at 8 k-points, spin-polarised): 2.7 min on 32 vCPUs (AMD EPYC)."]}}